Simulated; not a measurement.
{"formula": "Rh4IrZn", "space_group": "Pmmm", "property": "relaxed structure and formation energy", "method": {"name": "r²SCAN", "program": "dft", "known_error": "On alloys and other crystals with few anions or none in our tests, it missed measured formation enthalpies by 0.05 eV per atom and volumes by 1.5% on average. Its competing phases and elements may have used any of our builds. Put on one zero, their energies agreed within 0.13 meV per atom in nine of ten, but about one magnetic run in fifty ended in another state."}, "notes": ["A learned potential took the relaxation's first steps, and DFT finished it. No distortion of lower symmetry was looked for, except any that an order of spins or orbitals brings, so the crystal may be unstable against one.", "The values with spin–orbit coupling rest on a further run, with no atom moved. All the others leave it out.", "The hull is built from a list of measured and predicted phases of these elements, in the same method. Most of those were relaxed by a learned potential and then loosely by DFT, which in a few left the potential's cell as it was.", "In our tests the cohesive energies of 22 transition metals missed by 0.4 eV per atom on average, and a compound carries its elements' errors in proportion.", "The states at the Fermi level are averaged over about 0.1 eV.", "A label such as Rh1 counts that element's sites, in the structure's order.", "The formation energy is relative to fcc Rh, fcc Ir and hcp Zn.", "Our list of phases has no other structure of this formula, so none was compared."], "values": {"formation_energy_eV_per_atom": -0.094, "energy_above_hull_meV_per_atom": 65, "cohesive_energy_eV_per_atom": 5.15, "band_gap_eV": 0.0, "states_at_fermi_level_per_eV_per_atom": 1.21, "unenhanced_sommerfeld_coefficient_mJ_per_K2_per_mol_of_atoms": 2.86, "density_g_per_cm3": 13.47, "volume_Å3_per_atom": 13.75, "magnetic_order": "none", "formation_energy_with_spin_orbit_eV_per_atom": -0.099, "band_gap_with_spin_orbit_eV": 0.0, "states_at_fermi_level_with_spin_orbit_per_eV_per_atom": 1.21, "dimensions_of_bonding": 3, "is_polar": false, "nearest_neighbours_Å": {"Rh–Rh": 2.63, "Rh–Zn": 2.67, "Rh–Ir": 2.69}, "neighbours": {"Rh1": "7 Rh (1 at 2.63 and 6 at 2.70 Å), 4 Zn at 2.67 Å and 1 Ir at 2.71 Å [cuboctahedron]", "Rh2": "1 Zn at 2.67 Å, 4 Ir at 2.69 Å and 7 Rh at 2.70 Å [cuboctahedron]", "Ir": "10 Rh (8 at 2.69 and 2 at 2.71 Å) and 2 Ir at 2.70 Å [cuboctahedron]", "Zn": "10 Rh at 2.67 Å and 2 Zn at 2.70 Å [cuboctahedron]"}, "lowest_mixture_of_other_formulas": [{"formula": "Rh4Ir", "space_group": "I4/m", "share_of_atoms": 0.417, "formation_energy_eV_per_atom": -0.018, "structure_is_from": "Alexandria"}, {"formula": "RhZn", "space_group": "Pm-3m", "share_of_atoms": 0.333, "formation_energy_eV_per_atom": -0.436, "structure_is_from": "the Materials Project"}, {"formula": "Rh2Ir", "space_group": "Immm", "share_of_atoms": 0.25, "formation_energy_eV_per_atom": -0.025, "structure_is_from": "Alexandria"}], "energy_above_that_mixture_meV_per_atom": 65}, "structure": {"cell": {"a": 2.702, "b": 3.794, "c": 8.044}, "sites": [["Rh", "2q", 0, 0, 0.3368], ["Rh", "2t", 0.5, 0.5, 0.1676], ["Ir", "1a", 0, 0, 0], ["Zn", "1h", 0.5, 0.5, 0.5]], "relaxed_in": "r²SCAN", "before_relaxation": {"source": "a calculated one from the Alexandria database", "space_group": "Pmmm", "cell": {"a": 2.729, "b": 3.837, "c": 8.131}, "sites": [["Rh", "2q", 0, 0, 0.3364], ["Rh", "2t", 0.5, 0.5, 0.1668], ["Ir", "1a", 0, 0, 0], ["Zn", "1h", 0.5, 0.5, 0.5]]}}, "notes_on_the_results": {"notes": ["No lower state came from starting with parallel or opposed spins."]}, "run_times": {"relaxation_and_ground_state": ["The learned potential PET-MAD, first guess at the structure, which DFT may not use (6 atoms): 15 s on 4 vCPUs (AMD EPYC).", "r²SCAN single point, 19 runs: from 7 s (6 atoms, 96 k-points, spin-polarised) to 32 s (12 atoms, 210 k-points, spin-polarised, light settings) on 4 vCPUs, summing to 3.9 min.", "r²SCAN single point, 2 runs (12 atoms, spin-polarised, light settings): 8 s (224 k-points) and 13 s (240 k-points) on 16 vCPUs (AMD EPYC).", "r²SCAN relaxation (6 atoms, 420 k-points, 5 steps): 16 s on 4 vCPUs (AMD EPYC).", "r²SCAN relaxation (6 atoms, 1,050 k-points, 4 steps): 11 s on 16 vCPUs (AMD EPYC).", "r²SCAN single point with band energies (6 atoms, 528 k-points, bands at 434 k-points): 10 s on 16 vCPUs (AMD EPYC).", "r²SCAN single point with density of states (6 atoms, 288 k-points, 2,304-point k-mesh for the density of states): 13 s on 4 vCPUs (AMD EPYC).", "r²SCAN+SOC single point with density of states (6 atoms, 288 k-points, 2,304-point k-mesh for the density of states): 24 s on 16 vCPUs (AMD EPYC).", "Together these used 36 vCPU-minutes."]}}